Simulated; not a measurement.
{"formula": "YHfP2", "space_group": "R-3m", "property": "orbital make-up of the electronic states", "method": {"name": "r²SCAN, with Löwdin's projections of the states", "program": "our DFT code", "known_error": "In our tests on 61 crystals, our DFT code and VASP agreed within 0.05 eV on a centre and 1 point on a share nine times in ten, but another choice of orbitals often changes a share by 10 to 60% of itself, and typically moves a centre by 0.1 eV, or by 0.3 for an early metal's d and 0.7 for a metal's p."}, "notes": ["Our DFT code projects the states on free atoms' orbitals, made orthogonal by Löwdin's method, and our own script averages over energy, so counts and shares are approximate.", "A shell's centre is the mean energy of the middle 80% of its filled states, over all its element's atoms, and its marks are the means around their 10% and 90% points. Its count includes its share of the bonds, so a formally empty shell has one too.", "Energies are from the Fermi level, and states are counted down to −17 eV. A shell may have gaps between its marks, so its centre is a mean and needn't be a level. Weight in a distant band can pull a mark far out, and the centre too.", "Densities of states are of both spins, and are converged to about 5%, except beside narrow peaks and in dips. Those at the Fermi level are averaged over about 0.1 eV, so beside a steep edge they take in its tail.", "The rest of the states lies in shells that aren't named, such as most elements' outer s, or in no orbital, as between the atoms. Most metals' empty p shells aren't projected on, so their neighbours' counts and shares take in part of that weight.", "The d shell of Y is wide enough to take in part of the neighbours' states, so its weight in the filled states and at the Fermi level can be too high.", "These states are calculated without spin–orbit coupling, which would split Hf 5d."], "values": {"filled_shells": {"Y 4d": {"electrons_per_atom": 2.1, "centre_eV": null, "lower_mark_eV": null, "upper_mark_eV": -1.0}, "Hf 5d": {"electrons_per_atom": 2.9, "centre_eV": null, "lower_mark_eV": null, "upper_mark_eV": -0.9}, "P 3p": {"electrons_per_atom": 3.9, "centre_eV": -3.74, "lower_mark_eV": -5.4, "upper_mark_eV": -2.2}}, "states_at_the_fermi_level_per_eV_per_atom": 0.35, "mean_states_per_eV_per_atom_in_ranges_from_the_fermi_level": {"−1.5 to 0 eV": 0.18, "−0.3 to 0 eV": 0.3, "0 to 0.3 eV": 0.36, "0 to 1.5 eV": 0.42}, "shares_at_the_fermi_level_percent": {"Hf 5d": 51, "Y 4d": 26, "P 3p": 16, "the rest": 8}, "states_at_the_fermi_level_per_eV_per_atom_of_its_element": {"Y 4d": 0.36, "Hf 5d": 0.7, "P 3p": 0.11}}, "structure": {"cell": {"a": 3.826, "c": 18.971}, "sites": [["Y", "3a", 0, 0, 0], ["Hf", "3b", 0, 0, 0.5], ["P", "6c", 0, 0, 0.2437]], "relaxed_in": "r²SCAN", "starting_structure": "a calculated one from the Alexandria database"}, "ground_state": {"method": "r²SCAN", "program": "our DFT code", "energy_above_hull_meV_per_atom": 14, "magnetic_order": "none"}, "notes_on_the_results": {"notes": ["Part of Y 4d lies far down, among the s bands, which pull its lower mark down to −9.9 eV, and can pull its centre too, which comes out at −3.87 eV, so neither is given as a value.", "Part of Hf 5d lies far down, among the s bands, which pull its lower mark down to −9.4 eV, and can pull its centre too, which comes out at −3.91 eV, so neither is given as a value.", "Within 1.5 eV of the Fermi level the density of states, per eV and atom and averaged over about 0.1 eV, is highest (0.60) at the upper end of that range. Within 1.5 eV of the Fermi level it is lowest (0.11) at −1.40 eV."]}, "run_times": {"this_property": ["Our DFT code, r²SCAN single point with density of states (4 atoms, 11×11×11 k-mesh, 20×20×20 k-mesh for the density of states): 12 s on 16 vCPUs (AMD EPYC)."]}}